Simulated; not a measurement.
{"series": "Core levels of the products of the adsorption of RuCpEt(CO)2 on the metals, nitrides and oxides that meet in selective deposition", "what_changes": "the surface", "about": "These values are gathered from the members' own records, and the series may have further members that aren't given here. A pair of members is compared in the methods that have both. The methods disagree on it if two put it in opposite orders, each by more than any stated margin, and it's otherwise too close to tell if one is within that margin. Signs are counted likewise. A percentage is null where the mean size is within the margin. Agreement between methods doesn't show that they're right.", "quantities": [{"quantity": "Ru 3d5/2 binding energy from the Fermi level, in eV", "methods_and_checks": ["Plane-wave PAW DFT in VASP 6.6.1, as the difference of total energies with and without a core hole, corrected on a surface for the hole's periodic images. Each functional takes the same structure, which r²SCAN+rVV10 in our DFT code relaxed, mostly from a learned potential's proposal. Each element's binding energies are tied to one measured line, so the functionals' agreement on their size shows little, and it's their changes between members that test them. The runs have a frozen core, and on our test molecules r²SCAN's 2p shifts of Al, Si, P and S were on average 6 to 7% larger than all-electron PySCF's, by up to 0.6 eV, and some metals' were off by as large a share or more. A small shift whose initial- and final-state parts nearly cancel can be off by a larger one. A member with unlike atoms of an element gives the sort that its note names. Unless the quantity names an element, that atom can be of another element from one member to the next, as the one that binds comes first. Outside metals each face has its own zero, its vacuum level, so a change of binding energy between faces includes that of their potentials, and spectra wouldn't show it as it stands. Members can differ in their site and coverage, and their own records have the known errors."], "members": [{"member": "bare Ru(0001)", "note": "3d5/2 of Ru in C8H10ORu, bonded to 7 C, and to 3 Ru of the surface; its sort is unchecked against measurements", "r²SCAN": 280.34, "RPBE": 280.31, "PBEsol": 280.28}, {"member": "Ru(0001), with a quarter layer of O in hcp hollows (2×2)", "note": "3d5/2 of Ru in C7H5O2Ru, bonded to 7 C, and to 2 Ru of the surface; its sort is unchecked against measurements", "r²SCAN": 280.4, "RPBE": 280.35, "PBEsol": 280.31}], "agreement": {"margin": 0.1, "all methods": {"on_each_member's_sign": {"agree": 2, "disagree": 0}, "on_each_pair's_order": {"agree": 0, "disagree": 0, "too_close_to_tell": 1}}, "RPBE against r²SCAN": {"on_each_member's_sign": {"agree": 2, "disagree": 0}, "on_each_pair's_order": {"agree": 0, "disagree": 0, "too_close_to_tell": 1}, "mean_difference": -0.04, "mean_absolute_difference_as_percent_of_the_mean_size": 0.0, "mean_absolute_difference_in_changes_between_members_as_percent_of_their_mean_size": null}, "PBEsol against r²SCAN": {"on_each_member's_sign": {"agree": 2, "disagree": 0}, "on_each_pair's_order": {"agree": 0, "disagree": 0, "too_close_to_tell": 1}, "mean_difference": -0.075, "mean_absolute_difference_as_percent_of_the_mean_size": 0.0, "mean_absolute_difference_in_changes_between_members_as_percent_of_their_mean_size": null}}}, {"quantity": "shift from free RuCpEt(CO)2's Ru bonded to 8 C, in eV", "methods_and_checks": ["Plane-wave PAW DFT in VASP 6.6.1, as the difference of total energies with and without a core hole, corrected on a surface for the hole's periodic images. Each functional takes the same structure, which r²SCAN+rVV10 in our DFT code relaxed, mostly from a learned potential's proposal. Each element's binding energies are tied to one measured line, so the functionals' agreement on their size shows little, and it's their changes between members that test them. The runs have a frozen core, and on our test molecules r²SCAN's 2p shifts of Al, Si, P and S were on average 6 to 7% larger than all-electron PySCF's, by up to 0.6 eV, and some metals' were off by as large a share or more. A small shift whose initial- and final-state parts nearly cancel can be off by a larger one. A member with unlike atoms of an element gives the sort that its note names. Unless the quantity names an element, that atom can be of another element from one member to the next, as the one that binds comes first. Outside metals each face has its own zero, its vacuum level, so a change of binding energy between faces includes that of their potentials, and spectra wouldn't show it as it stands. Members can differ in their site and coverage, and their own records have the known errors."], "members": [{"member": "bare Ru(0001)", "note": "3d5/2 of Ru in C8H10ORu, bonded to 7 C, and to 3 Ru of the surface; counted from free RuCpEt(CO)2's Ru bonded to 8 C; its sort is unchecked against measurements", "r²SCAN": -1.89, "RPBE": -1.89, "PBEsol": -1.63}, {"member": "Ru(0001), with a quarter layer of O in hcp hollows (2×2)", "note": "3d5/2 of Ru in C7H5O2Ru, bonded to 7 C, and to 2 Ru of the surface; counted from free RuCpEt(CO)2's Ru bonded to 8 C; its sort is unchecked against measurements", "r²SCAN": -1.67, "RPBE": -1.7, "PBEsol": -1.47}], "agreement": {"margin": 0.1, "all methods": {"on_each_member's_sign": {"agree": 2, "disagree": 0}, "on_each_pair's_order": {"agree": 1, "disagree": 0}}, "RPBE against r²SCAN": {"on_each_member's_sign": {"agree": 2, "disagree": 0}, "on_each_pair's_order": {"agree": 1, "disagree": 0}, "mean_difference": -0.015, "mean_absolute_difference_as_percent_of_the_mean_size": 0.8, "mean_absolute_difference_in_changes_between_members_as_percent_of_their_mean_size": 13.6}, "PBEsol against r²SCAN": {"on_each_member's_sign": {"agree": 2, "disagree": 0}, "on_each_pair's_order": {"agree": 1, "disagree": 0}, "mean_difference": 0.23, "mean_absolute_difference_as_percent_of_the_mean_size": 12.9, "mean_absolute_difference_in_changes_between_members_as_percent_of_their_mean_size": 27.3}}}, {"quantity": "O 1s binding energy from the Fermi level, in eV", "methods_and_checks": ["Plane-wave PAW DFT in VASP 6.6.1, as the difference of total energies with and without a core hole, corrected on a surface for the hole's periodic images. Each functional takes the same structure, which r²SCAN+rVV10 in our DFT code relaxed, mostly from a learned potential's proposal. Each element's binding energies are tied to one measured line, so the functionals' agreement on their size shows little, and it's their changes between members that test them. The runs have a frozen core, and on our test molecules r²SCAN's 2p shifts of Al, Si, P and S were on average 6 to 7% larger than all-electron PySCF's, by up to 0.6 eV, and some metals' were off by as large a share or more. A small shift whose initial- and final-state parts nearly cancel can be off by a larger one. A member with unlike atoms of an element gives the sort that its note names. Unless the quantity names an element, that atom can be of another element from one member to the next, as the one that binds comes first. Outside metals each face has its own zero, its vacuum level, so a change of binding energy between faces includes that of their potentials, and spectra wouldn't show it as it stands. Members can differ in their site and coverage, and their own records have the known errors."], "members": [{"member": "bare Ru(0001)", "note": "1s of O in C8H10ORu, bonded to C, and to Ru of the surface; its sort is unchecked against measurements", "r²SCAN": 531.37, "RPBE": 531.34, "PBEsol": 531.46}, {"member": "Ru(0001), with a quarter layer of O in hcp hollows (2×2)", "note": "1s of O in C7H5O2Ru, bonded to C, and to Ru of the surface; its sort is unchecked against measurements", "r²SCAN": 531.13, "RPBE": 531.12, "PBEsol": 531.28}], "agreement": {"margin": 0.1, "all methods": {"on_each_member's_sign": {"agree": 2, "disagree": 0}, "on_each_pair's_order": {"agree": 1, "disagree": 0}}, "RPBE against r²SCAN": {"on_each_member's_sign": {"agree": 2, "disagree": 0}, "on_each_pair's_order": {"agree": 1, "disagree": 0}, "mean_difference": -0.02, "mean_absolute_difference_as_percent_of_the_mean_size": 0.0, "mean_absolute_difference_in_changes_between_members_as_percent_of_their_mean_size": 8.3}, "PBEsol against r²SCAN": {"on_each_member's_sign": {"agree": 2, "disagree": 0}, "on_each_pair's_order": {"agree": 1, "disagree": 0}, "mean_difference": 0.12, "mean_absolute_difference_as_percent_of_the_mean_size": 0.0, "mean_absolute_difference_in_changes_between_members_as_percent_of_their_mean_size": 25.0}}}, {"quantity": "shift from free RuCpEt(CO)2's O bonded to C, in eV", "methods_and_checks": ["Plane-wave PAW DFT in VASP 6.6.1, as the difference of total energies with and without a core hole, corrected on a surface for the hole's periodic images. Each functional takes the same structure, which r²SCAN+rVV10 in our DFT code relaxed, mostly from a learned potential's proposal. Each element's binding energies are tied to one measured line, so the functionals' agreement on their size shows little, and it's their changes between members that test them. The runs have a frozen core, and on our test molecules r²SCAN's 2p shifts of Al, Si, P and S were on average 6 to 7% larger than all-electron PySCF's, by up to 0.6 eV, and some metals' were off by as large a share or more. A small shift whose initial- and final-state parts nearly cancel can be off by a larger one. A member with unlike atoms of an element gives the sort that its note names. Unless the quantity names an element, that atom can be of another element from one member to the next, as the one that binds comes first. Outside metals each face has its own zero, its vacuum level, so a change of binding energy between faces includes that of their potentials, and spectra wouldn't show it as it stands. Members can differ in their site and coverage, and their own records have the known errors."], "members": [{"member": "bare Ru(0001)", "note": "1s of O in C8H10ORu, bonded to C, and to Ru of the surface; counted from free RuCpEt(CO)2's O bonded to C; its sort is unchecked against measurements", "r²SCAN": -2.38, "RPBE": -2.42, "PBEsol": -2.18}, {"member": "Ru(0001), with a quarter layer of O in hcp hollows (2×2)", "note": "1s of O in C7H5O2Ru, bonded to C, and to Ru of the surface; counted from free RuCpEt(CO)2's O bonded to C; its sort is unchecked against measurements", "r²SCAN": -2.45, "RPBE": -2.48, "PBEsol": -2.22}], "agreement": {"margin": 0.1, "all methods": {"on_each_member's_sign": {"agree": 2, "disagree": 0}, "on_each_pair's_order": {"agree": 0, "disagree": 0, "too_close_to_tell": 1}}, "RPBE against r²SCAN": {"on_each_member's_sign": {"agree": 2, "disagree": 0}, "on_each_pair's_order": {"agree": 0, "disagree": 0, "too_close_to_tell": 1}, "mean_difference": -0.035, "mean_absolute_difference_as_percent_of_the_mean_size": 1.4, "mean_absolute_difference_in_changes_between_members_as_percent_of_their_mean_size": null}, "PBEsol against r²SCAN": {"on_each_member's_sign": {"agree": 2, "disagree": 0}, "on_each_pair's_order": {"agree": 0, "disagree": 0, "too_close_to_tell": 1}, "mean_difference": 0.215, "mean_absolute_difference_as_percent_of_the_mean_size": 8.9, "mean_absolute_difference_in_changes_between_members_as_percent_of_their_mean_size": null}}}, {"quantity": "C 1s binding energy from the Fermi level, in eV", "methods_and_checks": ["Plane-wave PAW DFT in VASP 6.6.1, as the difference of total energies with and without a core hole, corrected on a surface for the hole's periodic images. Each functional takes the same structure, which r²SCAN+rVV10 in our DFT code relaxed, mostly from a learned potential's proposal. Each element's binding energies are tied to one measured line, so the functionals' agreement on their size shows little, and it's their changes between members that test them. The runs have a frozen core, and on our test molecules r²SCAN's 2p shifts of Al, Si, P and S were on average 6 to 7% larger than all-electron PySCF's, by up to 0.6 eV, and some metals' were off by as large a share or more. A small shift whose initial- and final-state parts nearly cancel can be off by a larger one. A member with unlike atoms of an element gives the sort that its note names. Unless the quantity names an element, that atom can be of another element from one member to the next, as the one that binds comes first. Outside metals each face has its own zero, its vacuum level, so a change of binding energy between faces includes that of their potentials, and spectra wouldn't show it as it stands. Members can differ in their site and coverage, and their own records have the known errors."], "members": [{"member": "bare Ru(0001)", "note": "1s of C in CO, bonded to O, and to 3 Ru of the surface; its sort is unchecked against measurements", "r²SCAN": 284.93, "RPBE": 284.91, "PBEsol": 285.11}, {"member": "Ru(0001), with a quarter layer of O in hcp hollows (2×2)", "note": "1s of C in C7H5O2Ru, bonded to O and Ru, and to 3 Ru of the surface; its sort is unchecked against measurements", "r²SCAN": 285.54, "RPBE": 285.53, "PBEsol": 285.74}], "agreement": {"margin": 0.1, "all methods": {"on_each_member's_sign": {"agree": 2, "disagree": 0}, "on_each_pair's_order": {"agree": 1, "disagree": 0}}, "RPBE against r²SCAN": {"on_each_member's_sign": {"agree": 2, "disagree": 0}, "on_each_pair's_order": {"agree": 1, "disagree": 0}, "mean_difference": -0.015, "mean_absolute_difference_as_percent_of_the_mean_size": 0.0, "mean_absolute_difference_in_changes_between_members_as_percent_of_their_mean_size": 1.6}, "PBEsol against r²SCAN": {"on_each_member's_sign": {"agree": 2, "disagree": 0}, "on_each_pair's_order": {"agree": 1, "disagree": 0}, "mean_difference": 0.19, "mean_absolute_difference_as_percent_of_the_mean_size": 0.1, "mean_absolute_difference_in_changes_between_members_as_percent_of_their_mean_size": 3.3}}}, {"quantity": "shift from free RuCpEt(CO)2's C bonded to O and Ru, in eV", "methods_and_checks": ["Plane-wave PAW DFT in VASP 6.6.1, as the difference of total energies with and without a core hole, corrected on a surface for the hole's periodic images. Each functional takes the same structure, which r²SCAN+rVV10 in our DFT code relaxed, mostly from a learned potential's proposal. Each element's binding energies are tied to one measured line, so the functionals' agreement on their size shows little, and it's their changes between members that test them. The runs have a frozen core, and on our test molecules r²SCAN's 2p shifts of Al, Si, P and S were on average 6 to 7% larger than all-electron PySCF's, by up to 0.6 eV, and some metals' were off by as large a share or more. A small shift whose initial- and final-state parts nearly cancel can be off by a larger one. A member with unlike atoms of an element gives the sort that its note names. Unless the quantity names an element, that atom can be of another element from one member to the next, as the one that binds comes first. Outside metals each face has its own zero, its vacuum level, so a change of binding energy between faces includes that of their potentials, and spectra wouldn't show it as it stands. Members can differ in their site and coverage, and their own records have the known errors."], "members": [{"member": "bare Ru(0001)", "note": "1s of C in CO, bonded to O, and to 3 Ru of the surface; counted from free RuCpEt(CO)2's C bonded to O and Ru; its sort is unchecked against measurements", "r²SCAN": -2.71, "RPBE": -2.61, "PBEsol": -2.39}, {"member": "Ru(0001), with a quarter layer of O in hcp hollows (2×2)", "note": "1s of C in C7H5O2Ru, bonded to O and Ru, and to 3 Ru of the surface; counted from free RuCpEt(CO)2's C bonded to O and Ru; its sort is unchecked against measurements", "r²SCAN": -1.93, "RPBE": -1.83, "PBEsol": -1.64}], "agreement": {"margin": 0.1, "all methods": {"on_each_member's_sign": {"agree": 2, "disagree": 0}, "on_each_pair's_order": {"agree": 1, "disagree": 0}}, "RPBE against r²SCAN": {"on_each_member's_sign": {"agree": 2, "disagree": 0}, "on_each_pair's_order": {"agree": 1, "disagree": 0}, "mean_difference": 0.1, "mean_absolute_difference_as_percent_of_the_mean_size": 4.3, "mean_absolute_difference_in_changes_between_members_as_percent_of_their_mean_size": 0.0}, "PBEsol against r²SCAN": {"on_each_member's_sign": {"agree": 2, "disagree": 0}, "on_each_pair's_order": {"agree": 1, "disagree": 0}, "mean_difference": 0.305, "mean_absolute_difference_as_percent_of_the_mean_size": 13.1, "mean_absolute_difference_in_changes_between_members_as_percent_of_their_mean_size": 3.8}}}, {"quantity": "shift from free RuCpEt(CO)2's C bonded to 2 H, C and Ru, in eV", "methods_and_checks": ["Plane-wave PAW DFT in VASP 6.6.1, as the difference of total energies with and without a core hole, corrected on a surface for the hole's periodic images. Each functional takes the same structure, which r²SCAN+rVV10 in our DFT code relaxed, mostly from a learned potential's proposal. Each element's binding energies are tied to one measured line, so the functionals' agreement on their size shows little, and it's their changes between members that test them. The runs have a frozen core, and on our test molecules r²SCAN's 2p shifts of Al, Si, P and S were on average 6 to 7% larger than all-electron PySCF's, by up to 0.6 eV, and some metals' were off by as large a share or more. A small shift whose initial- and final-state parts nearly cancel can be off by a larger one. A member with unlike atoms of an element gives the sort that its note names. Unless the quantity names an element, that atom can be of another element from one member to the next, as the one that binds comes first. Outside metals each face has its own zero, its vacuum level, so a change of binding energy between faces includes that of their potentials, and spectra wouldn't show it as it stands. Members can differ in their site and coverage, and their own records have the known errors."], "members": [{"member": "bare Ru(0001)", "note": "1s of C in C8H10ORu, bonded to 2 H, C and Ru; counted from free RuCpEt(CO)2's C bonded to 2 H, C and Ru; its sort is unchecked against measurements", "r²SCAN": -1.08, "RPBE": -1.17, "PBEsol": -0.96}, {"member": "Ru(0001), with a quarter layer of O in hcp hollows (2×2)", "note": "1s of C in C2H5, bonded to 2 H and C, and to 2 Ru of the surface; counted from free RuCpEt(CO)2's C bonded to 2 H, C and Ru; its sort is unchecked against measurements", "r²SCAN": -0.54, "RPBE": -0.64, "PBEsol": -0.45}], "agreement": {"margin": 0.1, "all methods": {"on_each_member's_sign": {"agree": 2, "disagree": 0}, "on_each_pair's_order": {"agree": 1, "disagree": 0}}, "RPBE against r²SCAN": {"on_each_member's_sign": {"agree": 2, "disagree": 0}, "on_each_pair's_order": {"agree": 1, "disagree": 0}, "mean_difference": -0.095, "mean_absolute_difference_as_percent_of_the_mean_size": 11.7, "mean_absolute_difference_in_changes_between_members_as_percent_of_their_mean_size": 1.9}, "PBEsol against r²SCAN": {"on_each_member's_sign": {"agree": 2, "disagree": 0}, "on_each_pair's_order": {"agree": 1, "disagree": 0}, "mean_difference": 0.105, "mean_absolute_difference_as_percent_of_the_mean_size": 13.0, "mean_absolute_difference_in_changes_between_members_as_percent_of_their_mean_size": 5.6}}}, {"quantity": "shift from free RuCpEt(CO)2's C bonded to H, 2 C and Ru, in eV", "methods_and_checks": ["Plane-wave PAW DFT in VASP 6.6.1, as the difference of total energies with and without a core hole, corrected on a surface for the hole's periodic images. Each functional takes the same structure, which r²SCAN+rVV10 in our DFT code relaxed, mostly from a learned potential's proposal. Each element's binding energies are tied to one measured line, so the functionals' agreement on their size shows little, and it's their changes between members that test them. The runs have a frozen core, and on our test molecules r²SCAN's 2p shifts of Al, Si, P and S were on average 6 to 7% larger than all-electron PySCF's, by up to 0.6 eV, and some metals' were off by as large a share or more. A small shift whose initial- and final-state parts nearly cancel can be off by a larger one. A member with unlike atoms of an element gives the sort that its note names. Unless the quantity names an element, that atom can be of another element from one member to the next, as the one that binds comes first. Outside metals each face has its own zero, its vacuum level, so a change of binding energy between faces includes that of their potentials, and spectra wouldn't show it as it stands. Members can differ in their site and coverage, and their own records have the known errors."], "members": [{"member": "bare Ru(0001)", "note": "1s of C in C8H10ORu, bonded to H, 2 C and Ru; counted from free RuCpEt(CO)2's C bonded to H, 2 C and Ru; its own record has a doubt; its sort is unchecked against measurements", "r²SCAN": -0.97, "RPBE": -1.04, "PBEsol": -0.87}, {"member": "Ru(0001), with a quarter layer of O in hcp hollows (2×2)", "note": "1s of C in C7H5O2Ru, bonded to H, 2 C and Ru; counted from free RuCpEt(CO)2's C bonded to H, 2 C and Ru; its sort is unchecked against measurements", "r²SCAN": -0.86, "RPBE": -0.94, "PBEsol": -0.78}], "agreement": {"margin": 0.1, "all methods": {"on_each_member's_sign": {"agree": 2, "disagree": 0}, "on_each_pair's_order": {"agree": 0, "disagree": 0, "too_close_to_tell": 1}}, "RPBE against r²SCAN": {"on_each_member's_sign": {"agree": 2, "disagree": 0}, "on_each_pair's_order": {"agree": 0, "disagree": 0, "too_close_to_tell": 1}, "mean_difference": -0.075, "mean_absolute_difference_as_percent_of_the_mean_size": 8.2, "mean_absolute_difference_in_changes_between_members_as_percent_of_their_mean_size": 9.1}, "PBEsol against r²SCAN": {"on_each_member's_sign": {"agree": 2, "disagree": 0}, "on_each_pair's_order": {"agree": 0, "disagree": 0, "too_close_to_tell": 1}, "mean_difference": 0.09, "mean_absolute_difference_as_percent_of_the_mean_size": 9.8, "mean_absolute_difference_in_changes_between_members_as_percent_of_their_mean_size": 18.2}}}, {"quantity": "shift from free RuCpEt(CO)2's C bonded to 3 H and C, in eV", "methods_and_checks": ["Plane-wave PAW DFT in VASP 6.6.1, as the difference of total energies with and without a core hole, corrected on a surface for the hole's periodic images. Each functional takes the same structure, which r²SCAN+rVV10 in our DFT code relaxed, mostly from a learned potential's proposal. Each element's binding energies are tied to one measured line, so the functionals' agreement on their size shows little, and it's their changes between members that test them. The runs have a frozen core, and on our test molecules r²SCAN's 2p shifts of Al, Si, P and S were on average 6 to 7% larger than all-electron PySCF's, by up to 0.6 eV, and some metals' were off by as large a share or more. A small shift whose initial- and final-state parts nearly cancel can be off by a larger one. A member with unlike atoms of an element gives the sort that its note names. Unless the quantity names an element, that atom can be of another element from one member to the next, as the one that binds comes first. Outside metals each face has its own zero, its vacuum level, so a change of binding energy between faces includes that of their potentials, and spectra wouldn't show it as it stands. Members can differ in their site and coverage, and their own records have the known errors."], "members": [{"member": "bare Ru(0001)", "note": "1s of C in C8H10ORu, bonded to 3 H and C; counted from free RuCpEt(CO)2's C bonded to 3 H and C; its sort is unchecked against measurements", "r²SCAN": -0.71, "RPBE": -0.78, "PBEsol": -0.62}, {"member": "Ru(0001), with a quarter layer of O in hcp hollows (2×2)", "note": "1s of C in C2H5, bonded to 3 H and C; counted from free RuCpEt(CO)2's C bonded to 3 H and C; its sort is unchecked against measurements", "r²SCAN": -0.75, "RPBE": -0.82, "PBEsol": -0.66}], "agreement": {"margin": 0.1, "all methods": {"on_each_member's_sign": {"agree": 2, "disagree": 0}, "on_each_pair's_order": {"agree": 0, "disagree": 0, "too_close_to_tell": 1}}, "RPBE against r²SCAN": {"on_each_member's_sign": {"agree": 2, "disagree": 0}, "on_each_pair's_order": {"agree": 0, "disagree": 0, "too_close_to_tell": 1}, "mean_difference": -0.07, "mean_absolute_difference_as_percent_of_the_mean_size": 9.6, "mean_absolute_difference_in_changes_between_members_as_percent_of_their_mean_size": null}, "PBEsol against r²SCAN": {"on_each_member's_sign": {"agree": 2, "disagree": 0}, "on_each_pair's_order": {"agree": 0, "disagree": 0, "too_close_to_tell": 1}, "mean_difference": 0.09, "mean_absolute_difference_as_percent_of_the_mean_size": 12.3, "mean_absolute_difference_in_changes_between_members_as_percent_of_their_mean_size": null}}}, {"quantity": "shift from the substrate's own line, of a surface atom that the species has changed, in eV", "methods_and_checks": ["Plane-wave PAW DFT in VASP 6.6.1, as the difference of total energies with and without a core hole, corrected on a surface for the hole's periodic images. Each functional takes the same structure, which r²SCAN+rVV10 in our DFT code relaxed, mostly from a learned potential's proposal. Each element's binding energies are tied to one measured line, so the functionals' agreement on their size shows little, and it's their changes between members that test them. The runs have a frozen core, and on our test molecules r²SCAN's 2p shifts of Al, Si, P and S were on average 6 to 7% larger than all-electron PySCF's, by up to 0.6 eV, and some metals' were off by as large a share or more. A small shift whose initial- and final-state parts nearly cancel can be off by a larger one. A member with unlike atoms of an element gives the sort that its note names. Unless the quantity names an element, that atom can be of another element from one member to the next, as the one that binds comes first. Outside metals each face has its own zero, its vacuum level, so a change of binding energy between faces includes that of their potentials, and spectra wouldn't show it as it stands. Members can differ in their site and coverage, and their own records have the known errors."], "members": [{"member": "bare Ru(0001)", "note": "3d5/2 of surface Ru bonded to 9 Ru, and to C and Ru of the species; its sort is unchecked against measurements", "r²SCAN": -0.28, "RPBE": -0.25, "PBEsol": -0.24}, {"member": "Ru(0001), with a quarter layer of O in hcp hollows (2×2)", "note": "3d5/2 of surface Ru bonded to 9 Ru, and to O and C of the species; its sort is unchecked against measurements", "r²SCAN": -0.21, "RPBE": -0.19, "PBEsol": -0.18}], "agreement": {"margin": 0.1, "all methods": {"on_each_member's_sign": {"agree": 2, "disagree": 0}, "on_each_pair's_order": {"agree": 0, "disagree": 0, "too_close_to_tell": 1}}, "RPBE against r²SCAN": {"on_each_member's_sign": {"agree": 2, "disagree": 0}, "on_each_pair's_order": {"agree": 0, "disagree": 0, "too_close_to_tell": 1}, "mean_difference": 0.025, "mean_absolute_difference_as_percent_of_the_mean_size": 10.2, "mean_absolute_difference_in_changes_between_members_as_percent_of_their_mean_size": null}, "PBEsol against r²SCAN": {"on_each_member's_sign": {"agree": 2, "disagree": 0}, "on_each_pair's_order": {"agree": 0, "disagree": 0, "too_close_to_tell": 1}, "mean_difference": 0.035, "mean_absolute_difference_as_percent_of_the_mean_size": 14.3, "mean_absolute_difference_in_changes_between_members_as_percent_of_their_mean_size": null}}}]}